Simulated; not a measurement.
{"formula": "TiFeCoGa", "space_group": "F-43m", "property": "Seebeck coefficient against doping and temperature", "of": {"carriers": "holes"}, "method": {"name": "Boltzmann equation at a constant relaxation time, on r²SCAN's bands with spin–orbit coupling", "program": "The DFT code and BoltzTraP2 26.3.1", "known_error": "In our tests on six undoped semimetals at 300 K, it had the wrong sign in four, and missed the measured coefficients by 9 to 177 μV/K. In later tests with the DFT code on ScAs and WSi₂, whose bands overlap by over 1 eV, it had the right signs, and missed their small coefficients by up to 7 μV/K. In our tests on 18 doped crystals with gaps under 1 eV in r²SCAN, it missed 76 measured coefficients by 24 μV/K in the median, and nine in ten by under 100."}, "notes": ["BoltzTraP2 interpolated the bands from 205 k-points that symmetry leaves distinct, and misses further points near the edges by about 2 meV.", "In an intermetallic compound of a transition metal, HSE06 can make the gap far too wide.", "The undoped values hang on the gap, and the coefficient above all on the assumption that electrons and holes have the same relaxation time.", "Each mass is that of one parabolic band with as many holes and the same conductivity or Seebeck coefficient. Those are of the holes alone, and count the undoped crystal's own among them.", "While one sign of carrier conducts, the coefficient depends on how the relaxation time changes with energy, and not on its length. The second set of values has scattering in proportion to the density of states, which in doped crystals missed measurements by more, nearly always falling short, and sometimes had the wrong sign.", "Doping only moves the Fermi level in the static crystal's bands, which is crude at 10²¹ per cm³. Phonon drag and polarons are left out, and whether the crystal can be so doped or so heated isn't calculated.", "The remaining notes are on the crystal's structure and ground state.", "r²SCAN puts the magnetic metals Cr, Fe and Co too low in energy beside many of their compounds, so one that has been made can seem unstable, most of all where that element is among its competing phases.", "In an intermetallic compound, boride, carbide or silicide of a transition metal, the gap in r²SCAN can be too wide as well as too narrow."], "caution": "Some of these results are doubtful; see the notes after them.", "values": {"net_doping_per_cm3": [1e+18, 1e+19, 1e+20, 1e+21], "seebeck_coefficient_microvolt_per_K": {"300 K": [46, 97, 99, 25], "600 K": [29, 37, 89, 52], "900 K": [26, 28, 52, 76]}, "seebeck_coefficient_with_scattering_by_density_of_states_microvolt_per_K": {"300 K": [147, 135, 55, -1], "600 K": [108, 106, 83, 3], "900 K": [86, 85, 77, 14]}, "conductivity_over_relaxation_time_1e18_per_ohm_m_s": {"300 K": [1.8, 2.0, 8.2, 46], "600 K": [8.4, 8.5, 11, 44], "900 K": [17, 17, 18, 41]}, "undoped_seebeck_coefficient_microvolt_per_K": {"300 K": 39, "600 K": 29, "900 K": 25}, "undoped_seebeck_coefficient_with_scattering_by_density_of_states_microvolt_per_K": {"300 K": 148, "600 K": 108, "900 K": 86}, "undoped_conductivity_over_relaxation_time_1e18_per_ohm_m_s": {"300 K": 1.7, "600 K": 8.4, "900 K": 17}, "undoped_carriers_of_each_sign_per_cm3": {"300 K": 1.4e+19, "600 K": 8.4e+19, "900 K": 2.1e+20}, "fermi_level_below_the_valence_band_top_eV": {"300 K": [0.02, 0.03, 0.11, 0.36], "600 K": [0.06, 0.07, 0.1, 0.35], "900 K": [0.11, 0.11, 0.13, 0.33]}, "conductivity_mass_in_electron_masses": {"300 K": [0.31, 0.31, 0.35, 0.61], "600 K": [0.39, 0.39, 0.4, 0.64], "900 K": [0.49, 0.49, 0.5, 0.69]}, "seebeck_mass_in_electron_masses": {"300 K": [0.74, 0.75, 0.78, 0.82], "600 K": [0.8, 0.8, 0.81, 0.88], "900 K": [0.86, 0.86, 0.86, 0.94]}, "highest_power_factor_over_relaxation_time_1e10_W_per_m_K2_s": {"300 K": 8.1, "600 K": 17, "900 K": 24}, "doping_at_that_power_factor_per_cm3": {"300 K": 8e+19, "600 K": 3e+20, "900 K": 9e+20}, "seebeck_coefficient_at_that_power_factor_microvolt_per_K": {"300 K": 108, "600 K": 89, "900 K": 80}, "with_a_coefficient_of_at_least_100_microvolt_per_K": {"highest_power_factor_over_relaxation_time_1e10_W_per_m_K2_s": {"600 K": 14}, "doping_at_that_power_factor_per_cm3": {"600 K": 2e+20}, "seebeck_coefficient_at_that_power_factor_microvolt_per_K": {"600 K": 100}}, "gap_of_these_bands_eV": 0.07}, "structure": {"cell": {"a": 5.758}, "sites": [["Ti", "4a", 0, 0, 0], ["Fe", "4c", 0.25, 0.25, 0.25], ["Co", "4d", 0.75, 0.75, 0.75], ["Ga", "4b", 0.5, 0.5, 0.5]], "relaxed_in": "r²SCAN", "starting_structure": "a calculated one from the Materials Project"}, "ground_state": {"method": "r²SCAN", "program": "dft", "energy_above_hull_meV_per_atom": 43, "magnetic_order": "none"}, "notes_on_the_results": {"notes": ["The undoped crystal's own electrons and holes change the coefficient by 10 μV/K or more up to 10¹⁹ per cm³ at 300 K, up to 10²⁰ at 600 K and up to 10²⁰ at 900 K, and the second set's often at heavier doping and lower temperature too. Those values hang on the gap, and on giving electrons and holes the same relaxation time. HSE06 gives these bands a gap of 1.01 eV.", "The bands have a gap of 0.07 eV, against a gap of 0.09 eV without spin–orbit coupling. A narrow gap or an overlap can change much with the method, and these results with it.", "Within 0.3 eV of their top, the valence bands have maxima at Γ (one valley) and at Γ (one valley, shared by 2 bands, 0.02 eV lower).", "The highest power factor is sought among the dopings of 10¹⁷ to 10²¹ per cm³ that give the coefficient the carriers' own sign, and leave the Fermi level within 0.5 eV of the gap. At 600 and 900 K its coefficient is under 100 μV/K in size, so the carriers' own conduction of heat would leave a poor thermoelectric."]}, "run_times": {"this_property": ["r²SCAN+SOC single point with band energies, 4 runs (4 atoms, 10×10×10 k-mesh): from 17 s (bands at 100 k-points) to 22 s (bands at 18 k-points) on 4 vCPUs (Intel Xeon), summing to 78 s.", "BoltzTraP2, band interpolation and Boltzmann transport (4 atoms, 14 bands, 205 irreducible k-points): 29 s on 4 vCPUs (Intel Xeon).", "BoltzTraP2, band interpolation and search for valleys (4 atoms, 14 bands, 205 irreducible k-points): 44 s on 4 vCPUs (Intel Xeon).", "Together these used 10 vCPU-minutes."]}}